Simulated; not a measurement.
{"formula": "CoPdF6", "space_group": "R-3", "property": "phonon spectrum", "method": {"name": "harmonic phonons by finite displacements in r²SCAN+U", "program": "The DFT code for the forces and phonopy 4.13 for the interpolation, with our own scripts for the force constants and sums", "known_error": "In our tests of r²SCAN on magnetic insulators, mostly with a U, the highest optical frequency at Γ, without any longitudinal shift, was typically 1% from the measured one and at worst 35% (17 crystals), and the entropy, which lacks the spins' part, up to 22% too low (4)."}, "notes": ["The force constants are from frozen waves at 4 distinct wavevectors, on a superlattice that is at least 9 Å across.", "The LO–TO splitting is from Born charges and ε∞ found by perturbation theory with PBEsol+U, on the crystal as relaxed in PBEsol+U, with a U of 3.32 eV on Co, so the longitudinal modes and the highest frequency are less sure than the rest.", "The optical frequencies at Γ are without the shift of the longitudinal modes.", "On a superlattice under 10 Å across the displacements may be off by 5% or more, since it has few of the long waves on which they rest.", "The sums over the modes are given whether or not the crystal survives to each temperature, and leave out anharmonicity, thermal expansion and the spins' part.", "An instability between the calculated wavevectors could be missed, as could a weak one to a uniform strain.", "The Debye temperature is that of a Debye spectrum with the same mean frequency, and can lie far from the usual one, which rests on the sound waves.", "The dispersion's lines are in the reciprocal axes of the conventional cell, and run from Γ up to the wave that doubles the primitive cell. A point with * is interpolated, which is least sure for the lowest branches, and can make a real mode imaginary. At ζ = 0 the longitudinal modes have their shift for that direction. On a superlattice under 10 Å across, a low mode with * can be off by half or more, as one was in our test of HfVGe.", "Wavevectors q are in the reciprocal axes of the conventional cell.", "The remaining notes are on the crystal's structure and ground state.", "In our tests on five chlorides and bromides, the gap in r²SCAN with a U was up to 1.5 eV too narrow. We have tested no fluoride, whose gap may be several eV too narrow.", "r²SCAN+U can choose the wrong magnetic order, or give one to a crystal that really has none."], "values": {"has_imaginary_modes": false, "highest_frequency_cm-1": 624, "optical_frequencies_at_gamma_cm-1": [151, 151, 198, 198, 201, 228, 241, 241, 260, 272, 281, 281, 356, 371, 371, 512, 512, 522, 570, 571, 571], "highest_longitudinal_frequency_at_gamma_cm-1": 614, "frequencies_at_zone_boundary_cm-1": {"q = (0, 1/2, 1)": [74, 85, 115, 129, 139, 176, 187, 198, 203, 235, 239, 257, 267, 283, 289, 355, 376, 384, 505, 512, 536, 571, 577, 586], "q = (1/2, 0, 1/2)": [107, 115, 115, 124, 132, 138, 169, 194, 217, 225, 246, 272, 302, 309, 323, 325, 346, 348, 527, 533, 536, 549, 554, 615], "q = (0, 0, 3/2)": [108, 108, 115, 115, 148, 155, 183, 183, 217, 237, 237, 263, 320, 324, 324, 328, 328, 330, 524, 536, 536, 551, 551, 624]}, "dispersion_cm-1": {"(ζ, 0, 0)": {"ζ = 0": [0, 0, 0, 151, 151, 198, 201, 201, 228, 241, 244, 260, 272, 281, 281, 356, 371, 376, 512, 512, 522, 570, 571, 612], "ζ = 3/8*": [73, 80, 113, 132, 138, 161, 191, 192, 212, 225, 256, 262, 279, 300, 324, 328, 354, 366, 520, 523, 533, 556, 568, 608], "ζ = 3/4*": [72, 108, 123, 128, 136, 159, 181, 202, 209, 226, 246, 265, 282, 311, 319, 330, 337, 373, 510, 529, 533, 553, 579, 605], "ζ = 9/8*": [73, 84, 120, 130, 136, 173, 187, 192, 220, 234, 240, 267, 289, 294, 322, 329, 353, 360, 519, 521, 535, 556, 567, 615], "ζ = 3/2": [74, 85, 115, 129, 139, 176, 187, 198, 203, 235, 239, 257, 267, 283, 289, 355, 376, 384, 505, 512, 536, 571, 577, 586]}, "(ζ, ζ, 0)": {"ζ = 0": [0, 0, 0, 151, 151, 198, 201, 201, 228, 241, 244, 260, 272, 281, 281, 356, 371, 376, 512, 512, 522, 570, 571, 612], "ζ = 1/6*": [42, 79, 86, 136, 144, 178, 195, 201, 208, 226, 255, 263, 267, 302, 314, 338, 352, 373, 515, 526, 529, 556, 573, 608], "ζ = 1/4*": [65, 110, 118, 128, 138, 151, 182, 195, 208, 232, 255, 261, 271, 309, 324, 329, 343, 374, 514, 530, 533, 550, 577, 603], "ζ = 1/3*": [86, 102, 119, 133, 141, 147, 180, 192, 205, 240, 250, 259, 273, 296, 305, 337, 363, 375, 511, 523, 530, 559, 580, 595], "ζ = 1/2": [74, 85, 115, 129, 139, 176, 187, 198, 203, 235, 239, 257, 267, 283, 289, 355, 376, 384, 505, 512, 536, 571, 577, 586]}, "(0, 0, ζ)": {"ζ = 0": [0, 0, 0, 151, 151, 198, 198, 217, 228, 241, 241, 260, 273, 281, 281, 360, 371, 371, 512, 512, 522, 571, 571, 614], "ζ = 3/8*": [32, 32, 44, 148, 148, 198, 198, 204, 235, 239, 239, 264, 273, 286, 286, 358, 367, 367, 515, 515, 523, 569, 569, 615], "ζ = 3/4*": [62, 62, 85, 140, 140, 189, 194, 194, 231, 236, 236, 267, 284, 297, 297, 352, 356, 356, 521, 521, 523, 564, 564, 619], "ζ = 9/8*": [89, 89, 122, 129, 129, 173, 187, 187, 221, 236, 236, 265, 305, 311, 311, 341, 342, 342, 523, 530, 530, 556, 556, 622], "ζ = 3/2": [108, 108, 115, 115, 148, 155, 183, 183, 217, 237, 237, 263, 320, 324, 324, 328, 328, 330, 524, 536, 536, 551, 551, 624]}}, "density_of_states": {"bin_width_cm-1": 40, "percent_of_modes": [0, 3, 8, 11, 10, 9, 11, 9, 7, 6, 0, 0, 5, 9, 8, 2]}, "mean_frequency_cm-1": 304, "mean_frequency_by_element_cm-1": {"Co": 222, "Pd": 274, "F": 323}, "debye_temperature_of_the_mean_frequency_K": 583, "widest_gap_cm-1": 120, "branch_groups": [{"branches": 18, "range_cm-1": [0, 385], "kinetic_energy_percent": {"F": 71, "Co": 16, "Pd": 12}}, {"branches": 3, "range_cm-1": [505, 540], "kinetic_energy_percent": {"F": 97}}, {"branches": 3, "range_cm-1": [549, 624], "kinetic_energy_percent": {"F": 75, "Pd": 25}}], "zero_point_energy_meV_per_atom": 56.5, "vibrational_free_energy_meV_per_atom": {"50 K": 56, "100 K": 55, "200 K": 44, "298 K": 25, "600 K": -70, "1000 K": -254}, "vibrational_entropy_J_per_K_mol_atoms": {"50 K": 1.4, "100 K": 5.5, "200 K": 14.6, "298 K": 22.1, "600 K": 37.6, "1000 K": 50.0}, "isochoric_heat_capacity_J_per_K_mol_atoms": {"50 K": 3.2, "100 K": 9.2, "200 K": 16.9, "298 K": 20.4, "600 K": 23.6, "1000 K": 24.4}, "isochoric_specific_heat_at_298_K_J_per_g_K": 0.584, "mean_on_site_force_constant_N_per_m": {"Co": 206, "Pd": 719, "F": 145}, "rms_displacement_along_one_axis_at_298_K_Å": {"Co": 0.081, "Pd": 0.073, "F": 0.106}, "rms_displacement_along_one_axis_at_0_K_Å": {"Co": 0.041, "Pd": 0.033, "F": 0.062}, "rms_displacement_by_axis_at_298_K_Å": {"Co": {"c": 0.081, "perpendicular to c": 0.081}, "Pd": {"c": 0.071, "perpendicular to c": 0.074}, "F": {"c": 0.11, "perpendicular to c": 0.104}}}, "structure": {"cell": {"a": 4.966, "c": 13.575}, "sites": [["Co", "3a", 0, 0, 0], ["Pd", "3b", 0, 0, 0.5], ["F", "18f", 0.0077, 0.3573, 0.2486]], "relaxed_in": "r²SCAN+U (U = 2.3 eV on Co)", "starting_structure": "a calculated one from the Alexandria database"}, "ground_state": {"method": "r²SCAN+U", "program": "dft", "energy_above_hull_meV_per_atom": 0, "magnetic_order": "ferromagnetic"}, "notes_on_the_results": {"notes": ["The zone's boundary is listed only where a wave doubles the cell. The softest mode there has 41% of its kinetic energy on Pd, 34% on F and 25% on Co.", "The forces are those of its calculated ferromagnetic order at 0 K."]}, "run_times": {"this_property": ["r²SCAN+U single point, 43 runs (spin-polarised): from 14 s (8 atoms, 288 k-points) to 51 s (16 atoms, 144 k-points) on 16 vCPUs (AMD EPYC), summing to 22 min.", "PBEsol+U single point, 5 runs (8 atoms, spin-polarised): from 5 s (4×4×4 k-mesh, light settings) to 14 s (432 k-points) on 4 vCPUs (AMD EPYC), summing to 37 s.", "PBEsol+U search for the lowest filling of the orbitals, 2 runs (8 atoms, 3×3×3 k-mesh, spin-polarised, light settings): 3 to 9 s each on 4 vCPUs (AMD EPYC).", "PBEsol+U relaxation (8 atoms, 98 k-points, spin-polarised, 6 steps): 12 s on 4 vCPUs (AMD EPYC).", "PBEsol+U single point with band energies, 3 runs (8 atoms, 432 k-points, spin-polarised): from 14 s (bands at 75 k-points) to 21 s (bands at 114 k-points) on 4 vCPUs (AMD EPYC), summing to 50 s.", "PBEsol+U DFPT permittivity and Born charges with their ground state (8 atoms, 245 k-points, further k-points of its own for the field's response, spin-polarised): 57 s on 16 vCPUs (AMD EPYC).", "phonopy, phonon spectrum and thermal properties from given force constants (8 atoms): 4 s on 4 vCPUs (AMD EPYC).", "phonopy, phonon density of states from given force constants (8 atoms): 3 s on 4 vCPUs (AMD EPYC).", "phonopy, phonon dispersion from given force constants (8 atoms): 2 s on 4 vCPUs (AMD EPYC).", "Together these used 6.1 vCPU-hours."]}}